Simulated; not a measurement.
{"formula": "C14H13BrO3", "space_group": "P-1", "property": "orbital make-up of the electronic states", "method": {"name": "r²SCAN+rVV10, with Löwdin's projections of the states", "program": "our DFT code", "known_error": "In our tests on 61 crystals, our DFT code and VASP agreed within 0.05 eV on a centre and 1 point on a share nine times in ten, but another choice of orbitals often changes a share by 10 to 60% of itself, and typically moves a centre by 0.1 eV, or by 0.3 for an early metal's d and 0.7 for a metal's p."}, "notes": ["Our DFT code projects the states on free atoms' orbitals, made orthogonal by Löwdin's method, and our own script averages over energy, so counts and shares are approximate.", "A shell's centre is the mean energy of the middle 80% of its filled states, over all its element's atoms, and its marks are the means around their 10% and 90% points. Its count includes its share of the bonds, so a formally empty shell has one too.", "What a shell has below the lowest energy that is counted, as in the 2s bands of N, O and F, is left out, so its count can be short.", "Energies are from the valence-band top, and states are counted down to −12 eV. A shell may have gaps between its marks, so its centre is a mean and needn't be a level. Weight in a distant band can pull a mark far out, and the centre too.", "The shares of the highest filled and the lowest empty state are means over any states that are degenerate with them. Those within 0.3 eV can differ, since a flatter band nearby can outweigh that state.", "The rest of the states lies in shells that aren't named, such as most elements' outer s, or in no orbital, as between the atoms.", "These states are calculated without spin–orbit coupling, which would split Br 4p.", "The remaining notes are on the crystal's structure and ground state.", "In a crystal of molecules, the gap in r²SCAN+rVV10 was typically 35 to 45% narrower than by G₀W₀ in our tests."], "caution": "The crystal's structure or ground state is in some doubt; see the notes after the results.", "values": {"filled_shells": {"C 2p": {"electrons_per_atom": 2.7, "centre_eV": -4.43, "lower_mark_eV": -8.7, "upper_mark_eV": -0.7}, "H 1s": {"electrons_per_atom": 0.7, "centre_eV": -4.93, "lower_mark_eV": -8.9, "upper_mark_eV": -2.3}, "O 2p": {"electrons_per_atom": 4.5, "centre_eV": -3.56, "lower_mark_eV": -7.5, "upper_mark_eV": -0.5}, "Br 4p": {"electrons_per_atom": 4.9, "centre_eV": -2.02, "lower_mark_eV": -5.5, "upper_mark_eV": -0.5}}, "shares_within_0.3_eV_of_the_valence_band_top_percent": {"C 2p": 57, "O 2p": 37, "Br 4p": 3, "H 1s": 1, "the rest": 3}, "shares_within_0.3_eV_of_the_conduction_band_bottom_percent": {"C 2p": 72, "O 2p": 18, "H 1s": 2, "Br 4p": 2, "the rest": 5}, "shares_of_the_highest_filled_state_percent": {"C 2p": 47, "O 2p": 45, "Br 4p": 3, "H 1s": 1, "the rest": 3}, "shares_of_the_lowest_empty_state_percent": {"C 2p": 72, "O 2p": 19, "H 1s": 2, "Br 4p": 2, "the rest": 5}}, "structure": {"cell": {"a": 5.905, "b": 9.998, "c": 11.196, "alpha": 68.53, "beta": 83.52, "gamma": 84.79}, "sites": [["C", "2i", -0.0114, 0.4462, 0.1677], ["C", "2i", 0.0564, 0.2499, 0.5674], ["C", "2i", 0.0823, 0.1868, 0.4742], ["C", "2i", 0.2377, 0.0677, 0.8705], ["C", "2i", 0.236, 0.3199, 0.5851], ["C", "2i", 0.2219, 0.4959, 0.1393], ["C", "2i", 0.2385, 0.2576, 0.1631], ["C", "2i", 0.2875, 0.192, 0.3976], ["C", "2i", 0.3044, 0.1355, 0.289], ["C", "2i", 0.3677, 0.3886, 0.1325], ["C", "2i", 0.4422, 0.3237, 0.5106], ["C", "2i", 0.4631, 0.0257, 0.8151], ["C", "2i", 0.461, 0.9319, 0.7361], ["C", "2i", 0.4677, 0.2605, 0.4177], ["H", "2i", 0.0588, 0.8666, 0.5401], ["H", "2i", 0.1031, 0.7568, 0.3729], ["H", "2i", 0.0953, 0.0598, 0.82], ["H", "2i", 0.2147, 0.993, 0.9703], ["H", "2i", 0.2161, 0.3699, 0.6572], ["H", "2i", 0.2394, 0.176, 0.8723], ["H", "2i", 0.1789, 0.0539, 0.31], ["H", "2i", 0.254, 0.2164, 0.0843], ["H", "2i", 0.3316, 0.8524, 0.7813], ["H", "2i", 0.3722, 0.7312, 0.6417], ["H", "2i", 0.3956, 1.0022, 0.6444], ["H", "2i", 0.4488, 0.609, 0.8831], ["H", "2i", 0.4166, 0.6223, 0.4763], ["O", "2i", 0.0019, 0.3052, 0.1789], ["O", "2i", 0.1906, 0.4898, 0.8206], ["O", "2i", 0.3573, 0.9368, 0.1662], ["Br", "2i", 0.28, 0.6801, 0.1286]], "relaxed_in": "r²SCAN+rVV10", "starting_structure": "a measured one from the Crystallography Open Database"}, "ground_state": {"method": "r²SCAN+rVV10", "program": "our DFT code", "energy_above_hull_meV_per_atom": 217, "magnetic_order": "none"}, "notes_on_the_results": {"notes": ["The remaining notes are on the crystal's structure and ground state.", "The crystal's relaxation moved far from the starting structure.", "Its volume ends 6% smaller than in the measured structure from which it began. The calculation leaves out thermal and zero-point expansion."]}, "run_times": {"this_property": ["Our DFT code, r²SCAN+rVV10 single point with density of states (62 atoms, 45 k-points, 360-point k-mesh for the density of states): 1.7 min on 16 vCPUs (AMD EPYC)."]}}